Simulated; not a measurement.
{"formula": "CoSn4", "space_group": "P3_121", "property": "electric field gradients and quadrupole couplings", "method": {"name": "r²SCAN", "program": "dft", "known_error": "In our tests on 74 crystals, 83 quadrupole couplings of various elements lay typically 10% from the measured ones, and within 25% four times in five, though small ones can be far off."}, "notes": ["The gradients are for atoms at rest. Vzz is the tensor's principal value of largest size. A coupling is the size of eQVzz/h, for the isotope's tabulated quadrupole moment Q (Stone, IAEA, INDC(NDS)-0833, 2021). A site's number counts its element's sites in the structure's order.", "Spin–orbit coupling is left out, which can move the gradients at and beside Sn. In our tests it moved some heavy elements' by next to nothing, and Bi's in Bi₂Se₃ by over half.", "The remaining notes are on the crystal's structure and ground state.", "r²SCAN puts the magnetic metals Cr, Fe and Co too low in energy beside many of their compounds, so one that has been made can seem unstable, most of all where that element is among its competing phases. r²SCAN puts grey tin, the reference for Sn, about 0.1 eV per atom too far below white tin, the metal (against the real difference in Mehl et al., arXiv:2010.07168). So a metal's formation energy can be about 0.1 eV too high for each Sn atom, as our fit to measured intermetallics also finds, with a wide scatter. That changes its energy above the hull only where elemental Sn is a competing phase."], "caution": "Some of these results are doubtful; see the notes after them.", "values": {"sites": {"Co": {"Vzz_1e21_V_per_m2": -1.17, "asymmetry": 0.82, "Vzz_axis": "at right angles to c", "isotope": "59Co", "quadrupole_coupling_size_MHz": 11.9, "highest_NQR_line_MHz": 2.36}, "Sn1": {"Vzz_1e21_V_per_m2": 3.25, "asymmetry": 0.6}, "Sn2": {"Vzz_1e21_V_per_m2": -8.15, "asymmetry": 0.26}, "Sn3": {"Vzz_1e21_V_per_m2": 19.1, "asymmetry": 0.74}}}, "structure": {"cell": {"a": 6.728, "c": 8.508}, "sites": [["Co", "3a", 0.3123, 0, "1/3"], ["Sn", "3b", 0.0812, 0, "5/6"], ["Sn", "3b", 0.6311, 0, "5/6"], ["Sn", "6c", 0.2453, 0.5021, 0.9232]], "relaxed_in": "r²SCAN", "starting_structure": "a guess, made by putting other elements into another crystal's structure, and relaxing or resizing it with learned potentials"}, "ground_state": {"method": "r²SCAN", "program": "dft", "energy_above_hull_meV_per_atom": 105, "magnetic_order": "none"}, "notes_on_the_results": {"notes": ["By Löwdin's projections, Co's d orbitals hold 8.06 electrons, and dxy + dx²−y² − (dxz + dyz)/2 − dz² is −0.04, with z along the axis of Vzz. These counts move charge from anions to cations, so they compare only between sites with like neighbours, and to about 0.03 electron. A positive imbalance makes Vzz more positive, but uneven p orbitals, which aren't counted, often outweigh it.", "At Sn1, Sn2 and Sn3, a coarser mesh of k-points may change the gradient by up to a quarter, or by 0.04 × 10²¹ V/m² where it is small.", "Where the asymmetry is near 1, Vzz's sign and axis say little.", "The remaining notes are on the crystal's structure and ground state.", "Another structure of this formula, one built by analogy with a form of RhSn₄, in space group I4_1/acd, lies 18 meV per atom below the crystal."]}, "run_times": {"this_property": ["r²SCAN single point with electric field gradients, 2 runs (15 atoms): 19 s (288 k-points) and 50 s (800 k-points) on 16 vCPUs (AMD EPYC).", "r²SCAN single point (15 atoms, 288 k-points): 26 s on 16 vCPUs (AMD EPYC).", "Together these used 25 vCPU-minutes."]}}